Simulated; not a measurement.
{"formula": "La8CuSi2", "space_group": "C2/m", "property": "Bader charges", "method": {"name": "r²SCAN, with Bader's analysis of the density", "program": "our DFT code", "known_error": "In our tests on over 100 crystals, our DFT code's and VASP's mean charges of an element differed by 0.01 e in the median, and by about 0.3 e at most, in perchlorates, where our DFT code's match a calculation with all the electrons."}, "notes": ["Sites are numbered by element in the order of the structure's list, and are given only where an element's atoms differ by 0.05 e or more.", "A Bader charge is not an oxidation state: in a salt it's usually smaller, and in an alloy it also counts how the atoms share the space.", "Our own script averages the atoms' charges, and gives any maximum of the density on a bond between two like atoms of a non-metal or metalloid to those atoms.", "Electrons between the atoms, as in an electride, count as an atom's unless the density has a maximum there."], "structure": {"cell": {"a": 19.741, "b": 4.994, "c": 6.94, "beta": 105.51}, "sites": [["La", "4i", 0.093, 0, 0.4651], ["La", "4i", 0.1599, 0, 0.9867], ["La", "4i", 0.2815, 0, 0.6912], ["La", "4i", 0.4772, 0, 0.1958], ["Cu", "2a", 0, 0, 0], ["Si", "4i", 0.3222, 0, 0.2734]], "relaxed_in": "r²SCAN", "starting_structure": "a calculated one from the Alexandria database"}, "values": {"mean_charges_e": {"La": 0.69, "Cu": -1.68, "Si": -1.93}, "charges_of_unlike_sites_e": {"La1": 0.67, "La2": 0.79, "La3": 0.72, "La4": 0.59}, "mean_basin_volumes_Å3": {"La": 29.4, "Cu": 28.6, "Si": 32.9}}, "ground_state": {"method": "r²SCAN", "program": "our DFT code", "energy_above_hull_meV_per_atom": 45, "magnetic_order": "none"}, "run_times": {"this_property": ["Our DFT code, r²SCAN single point with Bader charges (11 atoms, 280 k-points): 18 s on 16 vCPUs (AMD EPYC)."]}}